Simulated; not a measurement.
{"formula": "Rb4BeO3", "space_group": "P-1", "property": "band gap under pressure", "method": {"name": "r²SCAN, from cells of slightly less and more volume with the shape and atoms relaxed, at 0 K", "program": "dft", "known_error": "In our tests of r²SCAN on nine mostly stiff crystals without moments, the gap's dE/d ln V was on average 1.0 eV from the measured one and its dE/dP 7 meV per GPa, though a soft crystal's error per GPa can be many times that."}, "notes": ["The remaining notes are on the crystal's structure and ground state.", "The gap in r²SCAN is typically 20 to 30% too narrow, by our tests."], "structure": {"cell": {"a": 6.551, "b": 6.576, "c": 8.703, "alpha": 71.66, "beta": 78.11, "gamma": 66.19}, "sites": [["Rb", "2i", 0.1395, 0.2931, 0.1394], ["Rb", "2i", 0.2551, 0.9679, 0.605], ["Rb", "2i", 0.2767, 0.5556, 0.4032], ["Rb", "2i", 0.3027, 0.8029, 0.0029], ["Be", "2i", 0.3095, 0.3052, 0.7669], ["O", "2i", 0.0761, 0.2756, 0.7985], ["O", "2i", 0.328, 0.5217, 0.7971], ["O", "2i", 0.4742, 0.8789, 0.2987]], "relaxed_in": "r²SCAN", "starting_structure": "a guess, made by putting other elements into another crystal's structure, and relaxing or resizing it with learned potentials"}, "values": {"gap_slope_with_pressure_meV_per_GPa": 166, "gap_slope_with_log_volume_eV": -5.18, "least_direct_gap_slope_with_log_volume_eV": -5.18, "hydrostatic_bulk_modulus_GPa": 31.3}, "ground_state": {"method": "r²SCAN", "program": "dft", "energy_above_hull_meV_per_atom": 0, "band_gap_eV": 2.29, "magnetic_order": "none"}, "notes_on_the_results": {"notes": ["With 2% less and more volume (steps of 0.02 in ln V), and the shape and atoms relaxed, the pressure changes by +0.66 and −0.59 GPa, which is a bulk modulus of 31.3 GPa. Each 1% of volume changes a by 0.31%, b by 0.32% and c by 0.42%, and the angles too.", "The r²SCAN gap changes by +106 meV when squeezed and by −101 meV when stretched, so dE/d ln V is −5.18 eV and dE/dP is 165.8 meV per GPa.", "The gap stays direct, so the least direct gap has nearly the same slope."]}, "run_times": {"this_property": ["r²SCAN relaxation in a fixed cell, 11 runs (16 atoms, 140 k-points): from 14 s (1 step) to 42 s (4 steps) on 16 vCPUs (Intel Xeon), summing to 5.4 min.", "r²SCAN single point with band energies, 3 runs (16 atoms, 32 k-points, bands at 76 k-points): 7 to 13 s each on 16 vCPUs (Intel Xeon), summing to 29 s.", "Together these used 94 vCPU-minutes."]}}